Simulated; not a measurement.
{"formula": "RbNbOCl4", "space_group": "C2", "property": "Bader charges", "method": {"name": "r²SCAN+rVV10, with Bader's analysis of the density", "program": "our DFT code", "known_error": "In our tests on over 100 crystals, our DFT code's and VASP's mean charges of an element differed by 0.01 e in the median, and by about 0.3 e at most, in perchlorates, where our DFT code's match a calculation with all the electrons."}, "notes": ["A Bader charge is not an oxidation state: in a salt it's usually smaller, and in an alloy it also counts how the atoms share the space.", "Our own script averages the atoms' charges, and gives any maximum of the density on a bond between two like atoms of a non-metal or metalloid to those atoms.", "The remaining notes are on the crystal's structure and ground state.", "The gap of a halide in r²SCAN+rVV10 is typically 25 to 35% too narrow, by our tests."], "caution": "The crystal's structure or ground state is in some doubt; see the notes after the results.", "structure": {"cell": {"a": 12.056, "b": 4.034, "c": 7.468, "beta": 109.17}, "sites": [["Rb", "2a", 0, 0, 0], ["Nb", "2b", 0, 0.5659, 0.5], ["O", "2b", 0, 1.0005, 0.5], ["Cl", "4c", 0.1424, 0.493, 0.3449], ["Cl", "4c", 0.1508, 0.4944, 0.802]], "relaxed_in": "r²SCAN+rVV10", "starting_structure": "a calculated one, made by putting other elements into a structure from the Materials Project or the Crystallography Open Database and relaxing it with the learned potential PET-OMat"}, "values": {"mean_charges_e": {"Rb": 0.87, "Nb": 2.59, "O": -1.03, "Cl": -0.61}, "mean_basin_volumes_Å3": {"Rb": 26.0, "Nb": 10.5, "O": 15.2, "Cl": 30.0}}, "ground_state": {"method": "r²SCAN+rVV10", "program": "our DFT code", "energy_above_hull_meV_per_atom": 2, "magnetic_order": "none"}, "notes_on_the_results": {"notes": ["The remaining notes are on the crystal's structure and ground state.", "The crystal's strongest bonds, judged by their lengths, formed layers before its relaxation, and now form a three-dimensional network."]}, "run_times": {"this_property": ["Our DFT code, r²SCAN+rVV10 single point with Bader charges (7 atoms, 240 k-points): 18 s on 4 vCPUs (AMD EPYC)."]}}